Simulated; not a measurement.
{"formula": "BaAg2S2", "space_group": "P-3m1", "property": "point defect", "of": {"defect": "Ba on Ag's site"}, "method": {"name": "r²SCAN supercell at one k-point, searched from several starting structures in PBEsol, corrected for its size, and set against HSE06's band edges", "program": "VASP 6.6.1, with our DFT code for the band edges and the permittivity, and pydefect 0.10.1 for the correction"}, "notes": ["Charges from +1 to −1 were calculated, in a supercell of 50 atoms whose images lie 10.5 Å apart. There, at one mean-value k-point, away from Γ, VASP relaxed twelve defect structures with PBEsol, and then, with r²SCAN, the best at each charge that the defect held. A relaxation stops, often at its first step in the second functional, once it is predicted to gain under 4 meV more in the first or 8 meV in the second, and that gain is counted. One that runs out of steps may have up to 50 meV left. The size correction (after Kumagai and Oba) uses a static permittivity of 13.4 to 15.9 by axis.", "Only the nearest neighbours are listed, so longer bonds may be left out.", "The remaining notes are on the crystal's structure and ground state.", "A real form can lie above another if it is made at high pressure or temperature. DFT can also misrank two forms, as r²SCAN puts rutile above anatase, and hcp Co above bcc.", "r²SCAN puts Cu's and Ag's filled d levels too high, so such a compound's gap is typically 0.6 to 1.1 eV too narrow, and can close."], "caution": "Some of these results are doubtful; see the notes after them.", "values": {"stable_charges": null, "transition_levels": null, "formation_energy_with_fermi_level_at_valence_band_top_eV": null, "formation_energy_with_fermi_level_in_mid_gap_eV": null}, "structure": {"cell": {"a": 4.385, "c": 7.241}, "sites": [["Ag", "2d", "1/3", "2/3", 0.3764], ["Ba", "1a", 0, 0, 0], ["S", "2d", "1/3", "2/3", 0.7441]], "relaxed_in": "r²SCAN", "starting_structure": "a measured one from the Crystallography Open Database"}, "ground_state": {"method": "r²SCAN", "program": "our DFT code", "energy_above_hull_meV_per_atom": 26, "magnetic_order": "none"}, "notes_on_the_results": {"notes": ["The band edges are HSE06's, by our DFT code, 2.0 eV apart. Aligned by the mean electrostatic potential, HSE06's valence-band top lies 0.47 eV below r²SCAN's, and its conduction-band bottom 0.19 eV above r²SCAN's, whose gap is 1.30 eV with the supercell's settings. Unless it is said below, a deep level stays put while those edges move, so its depth changes by that edge's shift.", "The defect's levels aren't settled, since at a charge of −1 the whole cell rearranged. Started from the same rearrangement, the perfect supercell gains nothing that matters in PBEsol, so the rearrangement is the defect's own, and reaches too far for this cell.", "The study goes on without counting those runs of the defect, so none of the numbers below is settled. That leaves no calculated state at a charge of −1, though one there may be stable. It may lie far lower, so any formation energy below may be far too high, and any charge beyond those that were calculated is a guess. As the Fermi level rises through the gap, the defect's charge goes from +1 to 0. (+1/0) is shallow: no deeper state of its electron was found, and a hydrogen-like model with a calculated band mass of 0.22 free-electron masses binds it by roughly 0.013 eV.", "At a charge of +1, it has 4 S at 2.81 to 3.09 Å and 1 Ag at 3.37 Å, where Ag had 4 S at 2.67 Å and 3 Ag at 3.10 Å (of which 2 Ag are now 3.57 Å away), and lies 0.5 Å off the site, and 2 Ag atoms have moved 1.0 to 1.2 Å away from the defect's site.", "Formation energy, not settled: 1.92 eV with the Fermi level in mid-gap (0.94 eV at the valence-band top and 2.89 eV at the conduction-band bottom), under the conditions of growth that favour the defect most, with chemical potentials, counted from the elements at 0 K, of −4.41 eV for Ba and 0.00 eV for Ag, in equilibrium with elemental Ag, solid BaS from the Materials Project and solid BaAg₈S₅ from the Materials Project. Under the conditions that favour it least, it costs 0.11 eV more. These energies put the crystal 7 meV per atom above its competing phases of other formulas, which is within the functional's error, so it is taken as level with them, which narrows the chemical potentials' range or fixes them.", "At a charge of −1 at least one starting structure didn't settle, or rearranged the whole cell, and is left out. At a charge of −1 the extra electrons spread widely from each of the search's usual starting structures that settled in PBEsol, whose conduction band lies too low. So four distorted starting structures were relaxed again at a k-point where that band lies 0.68 eV higher. None gave a settled structure with those electrons localised in the gap. A DX centre isn't ruled out.", "These further numbers aren't settled. A state at a charge of −1 isn't counted, since the whole cell rearranged. If it is counted, then by r²SCAN's own states, at +1 and −1, (+1/−1) lies 0.06 eV below the conduction-band bottom.", "The remaining notes are on the crystal's structure and ground state.", "The crystal lies 26 meV per atom above another structure of this formula, one from our own calculations in space group R-3."], "on_the_method": {"known_error": "This sort of defect wasn't checked systematically, but donors' levels deeper than 0.1 eV were 0.4 eV from measured ones on average, and anion vacancies' 0.6 eV; formation energies were 0.5 eV off for Schottky and Frenkel pairs, nearly all in halides, and a like calculation of neutral oxygen vacancies was 0.8 eV off."}}, "run_times": {"this_property": ["Our DFT code, r²SCAN single point (5 atoms, 108 k-points): 7 s on 4 vCPUs (Intel Xeon).", "Our DFT code, HSE06 single point (5 atoms, 144 k-points): 25 s on 16 vCPUs (Intel Xeon).", "Our DFT code, r²SCAN single point with band energies (5 atoms, 196 k-points, bands at 4 k-points): 9 s on 4 vCPUs (Intel Xeon).", "Our DFT code, r²SCAN DFPT Γ-point phonons, permittivity and Born charges with their ground state (5 atoms, 240 k-points, further k-points of its own for the field's response): 23 s on 16 vCPUs (AMD EPYC).", "pydefect, finite-size charge corrections, 12 runs: 2 to 4 s each on 4 vCPUs, summing to 32 s.", "Its runs, timed or not, include those on the perfect crystal, and any on an element, but not those behind its hull of competing phases."]}}